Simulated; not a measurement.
{"formula": "Ag5PTe2S4", "space_group": "Amm2", "property": "relaxed structure and formation energy", "method": {"name": "r²SCAN", "program": "dft", "known_error": "On compounds other than oxides and halides in our tests, it missed measured formation enthalpies by 0.06 eV per atom and volumes by 1.6% on average. Its competing phases and elements may have used any of our builds. Put on one zero, their energies agreed within 0.13 meV per atom in nine of ten, but about one magnetic run in fifty ended in another state."}, "notes": ["DFT took every step of the relaxation. No distortion of lower symmetry was looked for, except any that an order of spins or orbitals brings, so the crystal may be unstable against one.", "The values with spin–orbit coupling rest on a further run, with no atom moved. All the others leave it out.", "The hull is built from a list of measured and predicted phases of these elements, in the same method. Most of those were relaxed by a learned potential and then loosely by DFT, which in a few left the potential's cell as it was.", "In our tests the cohesive energies of 22 transition metals missed by 0.4 eV per atom on average, and a compound carries its elements' errors in proportion.", "A label such as Ag1 counts that element's sites, in the structure's order.", "Our list of phases has no other structure of this formula, so none was compared.", "r²SCAN puts Cu's and Ag's filled d levels too high, so such a compound's gap is typically 0.6 to 1.1 eV too narrow, and can close."], "caution": "Some of these results are doubtful; see the notes after them.", "structure": {"cell": {"a": 8.122, "b": 11.339, "c": 6.024}, "sites": [["Ag", "2a", 0, 0, 0], ["Ag", "8f", 0.2972, 0.1884, 0.4881], ["P", "2b", 0.5, 0, 0.0679], ["Te", "4d", 0, 0.205, 0.7283], ["S", "4c", 0.289, 0, 0.2592], ["S", "4e", 0.5, 0.1476, 0.8657]], "relaxed_in": "r²SCAN", "before_relaxation": {"source": "a calculated one from the Alexandria database", "space_group": "Amm2", "cell": {"a": 8.174, "b": 11.437, "c": 6.044}, "sites": [["Ag", "2a", 0, 0, 0], ["Ag", "8f", 0.2946, 0.1896, 0.4913], ["P", "2b", 0.5, 0, 0.0755], ["Te", "4d", 0, 0.2064, 0.7407], ["S", "4c", 0.2886, 0, 0.2665], ["S", "4e", 0.5, 0.1474, 0.872]]}}, "values": {"formation_energy_eV_per_atom": -0.142, "energy_above_hull_meV_per_atom": 61, "cohesive_energy_eV_per_atom": 2.98, "band_gap_eV": 0.0, "states_at_fermi_level_per_eV_per_atom": 0.05, "unenhanced_sommerfeld_coefficient_mJ_per_K2_per_mol_of_atoms": 0.11, "density_g_per_cm3": 5.71, "volume_Å3_per_atom": 23.12, "magnetic_order": "none", "formation_energy_with_spin_orbit_eV_per_atom": -0.139, "band_gap_with_spin_orbit_eV": 0.0, "states_at_fermi_level_with_spin_orbit_per_eV_per_atom": 0.05, "dimensions_of_bonding": 3, "is_polar": true, "nearest_neighbours_Å": {"P–S": 2.07, "Ag–S": 2.54, "Ag–Te": 2.82}, "neighbours": {"Ag1": "2 S at 2.82 Å and 4 Te (2 at 2.84 and 2 at 3.62 Å)", "Ag2": "3 S (1 at 2.54, 1 at 2.59 and 1 at 2.85 Å) and 2 Te at 2.82 and 3.12 Å", "P": "4 S at 2.07 Å", "Te": "6 Ag (5 at 2.82 to 3.12 and 1 at 3.62 Å) and 2 Te at 3.18 Å", "S1": "1 P at 2.07 Å and 3 Ag (2 at 2.54 and 1 at 2.82 Å)", "S2": "1 P at 2.07 Å and 4 Ag (2 at 2.59 and 2 at 2.85 Å)"}, "shortest_distances_of_other_pairs_Å": {"Ag–Ag": 3.29}, "lowest_mixture_of_other_formulas": [{"formula": "Ag3PS4", "space_group": "Pmn2_1", "share_of_atoms": 0.667, "formation_energy_eV_per_atom": -0.266, "structure_is_from": "the Materials Project"}, {"formula": "Ag2Te", "space_group": "P2_1/c", "share_of_atoms": 0.25, "formation_energy_eV_per_atom": -0.103, "structure_is_from": "our own calculations"}, {"formula": "Te", "share_of_atoms": 0.083}], "energy_above_that_mixture_meV_per_atom": 61, "lower_form_from_a_second_start": {"space_group": "Amm2", "cell": {"a": 8.563, "b": 10.649, "c": 6.193}, "sites": [["Ag", "2a", 0, 0, 0], ["Ag", "8f", 0.3032, 0.1508, 0.4966], ["P", "2b", 0.5, 0, -0.0035], ["Te", "4d", 0, 0.2399, 0.5068], ["S", "4c", 0.3001, 0, 0.177], ["S", "4e", 0.5, 0.1599, 0.8055]]}}, "notes_on_the_results": {"notes": ["The states at the Fermi level are averaged over about 0.1 eV. Its bands overlap so little that this average may be what gives it most of them, so they and the Sommerfeld coefficient are only rough.", "Through its 4 Te and 2 S, Ag1 shares edges with 8 Ag, and corners with 8 Ag (Ag–Te–Ag 104 to 167°) and 2 P. Through its 2 Te and 3 S, Ag2 shares edges with 6 Ag, and corners with 6 Ag (Ag–S/Te–Ag 104 to 161°) and 3 P. Through its 4 S, P shares corners with 14 Ag.", "Started from a learned potential's guess instead, DFT relaxes the crystal into another form, with space group Amm2 and 23.53 Å³ per atom, which is 11 meV per atom lower, and which the energy above the hull doesn't count.", "Neighbours in that form: Ag1 has 2 Te at 2.77 Å and 2 S at 2.79 Å [AgTe₂S₂, with angles of 90, 134 and 178°]. Ag2 has 3 S (2 at 2.55 and 1 at 2.88 Å), 1 Te at 2.77 Å and 1 Ag at 3.21 Å [AgS₃Te, with angles of 84 to 128°]. P has 4 S (2 at 2.04 and 2 at 2.07 Å). Te has 3 Ag at 2.77 Å and 2 Te at 3.10 Å. S1 has 1 P at 2.04 Å and 3 Ag (2 at 2.55 and 1 at 2.79 Å). S2 has 1 P at 2.07 Å and 4 Ag (2 at 2.55 and 2 at 2.88 Å).", "The other values and the later notes are of the crystal, and not of that form.", "The formation energy is relative to fcc Ag, black P (measured enthalpies usually start from red P or else from white P, which lies higher), trigonal Te and orthorhombic S₈.", "No moments survive from a start with parallel spins.", "Any gap is under 0.05 eV, as the valence and conduction bands touch or nearly do.", "With spin–orbit coupling it has no gap, as the valence and conduction bands overlap by at least 0.04 eV. Without it there is none, as they touch."]}, "run_times": {"relaxation_and_ground_state": ["The learned potential PET-MAD, first guess at the structure, which DFT may not use (12 atoms): 21 s on 4 vCPUs (AMD EPYC).", "r²SCAN single point, 10 runs (12 atoms): from 15 s (48 k-points, light settings) to 87 s (120 k-points, spin-polarised, light settings) on 4 vCPUs (AMD EPYC), summing to 7.2 min.", "r²SCAN single point (12 atoms, 320 k-points): 13 s on 16 vCPUs (AMD EPYC).", "r²SCAN relaxation, 4 runs (12 atoms): from 17 s (72 k-points, 9 steps) to 38 s (160 k-points, 10 steps) on 16 vCPUs (AMD EPYC), summing to 1.7 min.", "r²SCAN relaxation (12 atoms, 45 k-points, 5 steps): 28 s on 4 vCPUs (AMD EPYC).", "r²SCAN single point with band energies, 2 runs (12 atoms, 90 k-points): 19 s (bands at 107 k-points) and 52 s (bands at 515 k-points) on 16 vCPUs (AMD EPYC).", "r²SCAN single point with band energies, 2 runs (12 atoms, 90 k-points): 38 s (bands at 45 k-points) and 42 s (bands at 40 k-points) on 4 vCPUs (AMD EPYC).", "r²SCAN single point with density of states (12 atoms, 90 k-points, 720-point k-mesh for the density of states): 25 s on 16 vCPUs (AMD EPYC).", "r²SCAN+SOC single point with density of states (12 atoms, 90 k-points, 720-point k-mesh for the density of states): 3.0 min on 16 vCPUs (AMD EPYC).", "r²SCAN+SOC single point with band energies (12 atoms, 90 k-points, bands at 11 k-points): 29 s on 16 vCPUs (AMD EPYC).", "Together these used 2.5 vCPU-hours."]}}